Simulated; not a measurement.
{"formula": "YCo2B2C", "space_group": "I4/mmm", "property": "orbital make-up of the electronic states", "method": {"name": "r²SCAN, with Löwdin's projections of the states", "program": "our DFT code", "known_error": "In our tests on 61 crystals, our DFT code and VASP agreed within 0.05 eV on a centre and 1 point on a share nine times in ten, but another choice of orbitals often changes a share by 10 to 60% of itself, and typically moves a centre by 0.1 eV, or by 0.3 for an early metal's d and 0.7 for a metal's p."}, "notes": ["Our DFT code projects the states on free atoms' orbitals, made orthogonal by Löwdin's method, and our own script averages over energy, so counts and shares are approximate.", "A shell's centre is the mean energy of the middle 80% of its filled states, over all its element's atoms, and its marks are the means around their 10% and 90% points. Its count includes its share of the bonds, so a formally empty shell has one too.", "Energies are from the Fermi level, and states are counted down to −12 eV, or −17 for Y 4d, B 2p and C 2p. A shell may have gaps between its marks, so its centre is a mean and needn't be a level. Weight in a distant band can pull a mark far out, and the centre too.", "Densities of states are of both spins, and are converged to about 5%, except beside narrow peaks and in dips. Those at the Fermi level are averaged over about 0.1 eV, so beside a steep edge they take in its tail.", "The rest of the states lies in shells that aren't named, such as most elements' outer s, or in no orbital, as between the atoms. Most metals' empty p shells aren't projected on, so their neighbours' counts and shares take in part of that weight.", "The d shell of Y is wide enough to take in part of the neighbours' states, so its weight in the filled states and at the Fermi level can be too high.", "The remaining notes are on the crystal's structure and ground state.", "r²SCAN puts the magnetic metals Cr, Fe and Co too low in energy beside many of their compounds, so one that has been made can seem unstable, most of all where that element is among its competing phases.", "r²SCAN can give a metal moments that are too large, or that the real one lacks, and can choose the wrong order."], "values": {"filled_shells": {"Y 4d": {"electrons_per_atom": 1.9, "centre_eV": -3.71, "lower_mark_eV": null, "upper_mark_eV": -0.7}, "Co 3d": {"electrons_per_atom": 7.8, "centre_eV": -2.1, "lower_mark_eV": -4.4, "upper_mark_eV": -0.6}, "B 2p": {"electrons_per_atom": 2.6, "centre_eV": -4.39, "lower_mark_eV": -8.4, "upper_mark_eV": -1.6}, "C 2p": {"electrons_per_atom": 3.3, "centre_eV": -4.55, "lower_mark_eV": -9.3, "upper_mark_eV": -0.9}}, "states_at_the_fermi_level_per_eV_per_atom": 0.4, "mean_states_per_eV_per_atom_in_ranges_from_the_fermi_level": {"−1.5 to 0 eV": 0.8, "−0.3 to 0 eV": 0.51, "0 to 0.3 eV": 0.4, "0 to 1.5 eV": 0.43}, "shares_at_the_fermi_level_percent": {"Co 3d": 73, "Y 4d": 8, "B 2p": 7, "C 2p": 5, "the rest": 6}, "states_at_the_fermi_level_per_eV_per_atom_of_its_element": {"Y 4d": 0.2, "Co 3d": 0.88, "B 2p": 0.086, "C 2p": 0.13}}, "structure": {"cell": {"a": 3.494, "c": 10.543}, "sites": [["Y", "2a", 0, 0, 0], ["Co", "4d", 0, 0.5, 0.25], ["B", "4e", 0, 0, 0.3575], ["C", "2b", 0, 0, 0.5]], "relaxed_in": "r²SCAN", "starting_structure": "a calculated one from the Materials Project"}, "ground_state": {"method": "r²SCAN", "program": "our DFT code", "energy_above_hull_meV_per_atom": 31, "magnetic_order": "antiferromagnetic"}, "notes_on_the_results": {"notes": ["Part of Y 4d lies far down, among the s bands, which pull its lower mark down to −11.0 eV, so that isn't given as a value.", "Within 1.5 eV of the Fermi level the density of states, per eV and atom and averaged over about 0.1 eV, is highest (1.20) at −1.20 eV. It stays above half of that from −2.08 to −0.53 eV, which reaches beyond those 1.5 eV. Within 1.5 eV of the Fermi level it is lowest (0.32) at +0.85 eV."]}, "run_times": {"this_property": ["Our DFT code, r²SCAN single point with density of states (12 atoms, 400 k-points, 2,527-point k-mesh for the density of states, spin-polarised): 43 s on 16 vCPUs (AMD EPYC)."]}}